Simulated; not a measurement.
{"series": "The ions of ZrF₃₋ₙ(NMe2)ₙ, in the gas", "what_changes": "the number of F ligands that NMe2 replaces, n", "about": "These values are gathered from the members' own records, and the series may have further members that aren't given here. A pair of members is compared in the methods that have both. The methods disagree on it if two put it in opposite orders, each by more than any stated margin, and it's otherwise too close to tell if one is within that margin. Signs are counted likewise. A percentage is null where the mean size is within the margin. Agreement between methods doesn't show that they're right.", "quantities": [{"quantity": "the vertical ionisation energy, in eV", "methods_and_checks": ["Single points in PySCF, in a triple-zeta basis with diffuse functions (quadruple zeta for CCSD(T)), on ωB97X-D3(BJ) structures, with a shared spin–orbit shift and, unless the value is vertical, zero-point energy. A member may never have been made. The check that follows covers only the members that are marked as within it. On 24 measured vertical ionisation energies of transition metals' compounds (d⁰ and d¹⁰ halides and oxides, metallocenes and two carbonyls), ωB97M-V is off by a mean of 0.22 eV (2.3%), which passes the limit of 5% that was set beforehand, as do its trends."], "members": [{"member": "ZrF3", "note": "It's within the check.", "ωB97M-V": 8.15, "PBE0-D3(BJ)": 8.24, "r²SCAN-D4": 8.16, "B2GP-PLYP-D3(BJ)": 8.19, "CCSD(T)": 8.19}, {"member": "ZrF2(NMe2)", "ωB97M-V": 6.8, "PBE0-D3(BJ)": 6.83, "r²SCAN-D4": 6.79, "B2GP-PLYP-D3(BJ)": 6.77, "CCSD(T)": 6.81}, {"member": "ZrF(NMe2)2", "ωB97M-V": 5.93, "PBE0-D3(BJ)": 5.92, "r²SCAN-D4": 5.9, "B2GP-PLYP-D3(BJ)": 5.85}, {"member": "Zr(NMe2)3", "ωB97M-V": 5.27, "PBE0-D3(BJ)": 5.24, "r²SCAN-D4": 5.24, "B2GP-PLYP-D3(BJ)": 5.17}], "agreement": {"margin": 0.05, "all methods": {"on_each_member's_sign": {"agree": 4, "disagree": 0}, "on_each_pair's_order": {"agree": 6, "disagree": 0}}, "PBE0-D3(BJ) against ωB97M-V": {"on_each_member's_sign": {"agree": 4, "disagree": 0}, "on_each_pair's_order": {"agree": 6, "disagree": 0}, "mean_difference": 0.02, "mean_absolute_difference_as_percent_of_the_mean_size": 0.6, "mean_absolute_difference_in_changes_between_members_as_percent_of_their_mean_size": 4.2}, "r²SCAN-D4 against ωB97M-V": {"on_each_member's_sign": {"agree": 4, "disagree": 0}, "on_each_pair's_order": {"agree": 6, "disagree": 0}, "mean_difference": -0.015, "mean_absolute_difference_as_percent_of_the_mean_size": 0.3, "mean_absolute_difference_in_changes_between_members_as_percent_of_their_mean_size": 1.5}, "B2GP-PLYP-D3(BJ) against ωB97M-V": {"on_each_member's_sign": {"agree": 4, "disagree": 0}, "on_each_pair's_order": {"agree": 6, "disagree": 0}, "mean_difference": -0.0425, "mean_absolute_difference_as_percent_of_the_mean_size": 1.0, "mean_absolute_difference_in_changes_between_members_as_percent_of_their_mean_size": 4.9}, "CCSD(T) against ωB97M-V": {"on_each_member's_sign": {"agree": 2, "disagree": 0}, "on_each_pair's_order": {"agree": 1, "disagree": 0}, "mean_difference": 0.025, "mean_absolute_difference_as_percent_of_the_mean_size": 0.3, "mean_absolute_difference_in_changes_between_members_as_percent_of_their_mean_size": 2.2}}}, {"quantity": "the adiabatic ionisation energy, in eV", "methods_and_checks": ["Single points in PySCF, in a triple-zeta basis with diffuse functions (quadruple zeta for CCSD(T)), on ωB97X-D3(BJ) structures, with a shared spin–orbit shift and, unless the value is vertical, zero-point energy. A member may never have been made. Each ion has the lowest form that any start reached. Other isomers weren't searched for, and may lie lower. The check that follows covers only the members that are marked as within it. On 23 measured adiabatic ionisation energies of transition metals' compounds (small oxides, carbonyls, Cp compounds and three monofluorides), ωB97M-V is off by a mean of 0.22 eV (2.9%), which passes the limit of 5% that was set beforehand, as do its trends."], "members": [{"member": "ZrF3", "ωB97M-V": 7.88, "PBE0-D3(BJ)": 7.91, "r²SCAN-D4": 7.85, "B2GP-PLYP-D3(BJ)": 7.94, "CCSD(T)": 7.93}, {"member": "ZrF2(NMe2)", "ωB97M-V": 6.66, "PBE0-D3(BJ)": 6.68, "r²SCAN-D4": 6.67, "B2GP-PLYP-D3(BJ)": 6.65, "CCSD(T)": 6.69}, {"member": "ZrF(NMe2)2", "ωB97M-V": 5.83, "PBE0-D3(BJ)": 5.83, "r²SCAN-D4": 5.84, "B2GP-PLYP-D3(BJ)": 5.78}, {"member": "Zr(NMe2)3", "ωB97M-V": 5.17, "PBE0-D3(BJ)": 5.14, "r²SCAN-D4": 5.15, "B2GP-PLYP-D3(BJ)": 5.07}], "agreement": {"margin": 0.05, "all methods": {"on_each_member's_sign": {"agree": 4, "disagree": 0}, "on_each_pair's_order": {"agree": 6, "disagree": 0}}, "PBE0-D3(BJ) against ωB97M-V": {"on_each_member's_sign": {"agree": 4, "disagree": 0}, "on_each_pair's_order": {"agree": 6, "disagree": 0}, "mean_difference": 0.005, "mean_absolute_difference_as_percent_of_the_mean_size": 0.3, "mean_absolute_difference_in_changes_between_members_as_percent_of_their_mean_size": 2.2}, "r²SCAN-D4 against ωB97M-V": {"on_each_member's_sign": {"agree": 4, "disagree": 0}, "on_each_pair's_order": {"agree": 6, "disagree": 0}, "mean_difference": -0.0075, "mean_absolute_difference_as_percent_of_the_mean_size": 0.3, "mean_absolute_difference_in_changes_between_members_as_percent_of_their_mean_size": 1.7}, "B2GP-PLYP-D3(BJ) against ωB97M-V": {"on_each_member's_sign": {"agree": 4, "disagree": 0}, "on_each_pair's_order": {"agree": 6, "disagree": 0}, "mean_difference": -0.025, "mean_absolute_difference_as_percent_of_the_mean_size": 0.9, "mean_absolute_difference_in_changes_between_members_as_percent_of_their_mean_size": 5.8}, "CCSD(T) against ωB97M-V": {"on_each_member's_sign": {"agree": 2, "disagree": 0}, "on_each_pair's_order": {"agree": 1, "disagree": 0}, "mean_difference": 0.04, "mean_absolute_difference_as_percent_of_the_mean_size": 0.6, "mean_absolute_difference_in_changes_between_members_as_percent_of_their_mean_size": 1.6}}}, {"quantity": "the adiabatic electron affinity, in eV", "methods_and_checks": ["Single points in PySCF, in a triple-zeta basis with diffuse functions (quadruple zeta for CCSD(T)), on ωB97X-D3(BJ) structures, with a shared spin–orbit shift and, unless the value is vertical, zero-point energy. A member may never have been made. Each ion has the lowest form that any start reached. Other isomers weren't searched for, and may lie lower. The check that follows covers only the members that are marked as within it. On 36 measured adiabatic electron affinities of transition metals' compounds (mostly oxides and carbonyls, with only two halides), ωB97M-V is off by a mean of 0.20 eV (9.8%), which passes the limit of 12% that was set beforehand, as do its trends."], "members": [{"member": "ZrF3", "ωB97M-V": 1.01, "PBE0-D3(BJ)": 0.9, "r²SCAN-D4": 0.83, "B2GP-PLYP-D3(BJ)": 1.02, "CCSD(T)": 1.12}, {"member": "ZrF2(NMe2)", "ωB97M-V": 0.57, "PBE0-D3(BJ)": 0.48, "r²SCAN-D4": 0.43, "B2GP-PLYP-D3(BJ)": 0.6, "CCSD(T)": 0.71}, {"member": "ZrF(NMe2)2", "ωB97M-V": 0.28, "PBE0-D3(BJ)": 0.22, "r²SCAN-D4": 0.2, "B2GP-PLYP-D3(BJ)": 0.35}, {"member": "Zr(NMe2)3", "note": "Zr(NMe2)3⁻ holds its electron so weakly that more diffuse functions might bind it markedly more.", "ωB97M-V": 0.08, "PBE0-D3(BJ)": 0.08, "r²SCAN-D4": 0.06, "B2GP-PLYP-D3(BJ)": 0.21}], "agreement": {"margin": 0.05, "all methods": {"on_each_member's_sign": {"agree": 4, "disagree": 0}, "on_each_pair's_order": {"agree": 6, "disagree": 0}}, "PBE0-D3(BJ) against ωB97M-V": {"on_each_member's_sign": {"agree": 4, "disagree": 0}, "on_each_pair's_order": {"agree": 6, "disagree": 0}, "mean_difference": -0.065, "mean_absolute_difference_as_percent_of_the_mean_size": 13.4, "mean_absolute_difference_in_changes_between_members_as_percent_of_their_mean_size": 11.7}, "r²SCAN-D4 against ωB97M-V": {"on_each_member's_sign": {"agree": 4, "disagree": 0}, "on_each_pair's_order": {"agree": 6, "disagree": 0}, "mean_difference": -0.105, "mean_absolute_difference_as_percent_of_the_mean_size": 21.6, "mean_absolute_difference_in_changes_between_members_as_percent_of_their_mean_size": 17.5}, "B2GP-PLYP-D3(BJ) against ωB97M-V": {"on_each_member's_sign": {"agree": 4, "disagree": 0}, "on_each_pair's_order": {"agree": 6, "disagree": 0}, "mean_difference": 0.06, "mean_absolute_difference_as_percent_of_the_mean_size": 12.4, "mean_absolute_difference_in_changes_between_members_as_percent_of_their_mean_size": 13.0}, "CCSD(T) against ωB97M-V": {"on_each_member's_sign": {"agree": 2, "disagree": 0}, "on_each_pair's_order": {"agree": 1, "disagree": 0}, "mean_difference": 0.125, "mean_absolute_difference_as_percent_of_the_mean_size": 15.8, "mean_absolute_difference_in_changes_between_members_as_percent_of_their_mean_size": 6.8}}}, {"quantity": "the peak of the total cross section for ionisation by electrons, in Å²", "methods_and_checks": ["The binary-encounter-Bethe (BEB) model, on PySCF's Hartree–Fock orbitals with its threshold moved to DFT's ionisation energy, or on G₀W₀'s levels from ωB97X-D3(BJ). Both have core potentials beyond Ne. On 1 measured peak cross section of a transition metal's compound, BEB on Hartree–Fock's levels is off by 0.30 Å² (2.0%), but that is too few to judge."], "members": [{"member": "ZrF3", "BEB on Hartree–Fock's levels": 6.55, "BEB on G₀W₀'s levels": 7.85}, {"member": "ZrF2(NMe2)", "BEB on Hartree–Fock's levels": 13.2, "BEB on G₀W₀'s levels": 15.3}, {"member": "ZrF(NMe2)2", "BEB on Hartree–Fock's levels": 20.6, "BEB on G₀W₀'s levels": 23.8}, {"member": "Zr(NMe2)3", "BEB on Hartree–Fock's levels": 28.4, "BEB on G₀W₀'s levels": 32.8}], "agreement": {"BEB on G₀W₀'s levels against BEB on Hartree–Fock's levels": {"on_each_member's_sign": {"agree": 4, "disagree": 0}, "on_each_pair's_order": {"agree": 6, "disagree": 0}, "mean_difference": 2.75, "mean_absolute_difference_as_percent_of_the_mean_size": 16.0, "mean_absolute_difference_in_changes_between_members_as_percent_of_their_mean_size": 14.3}}}, {"quantity": "the mean static electronic polarisability, in Å³", "methods_and_checks": ["ωB97M-V without its VV10 term, in PySCF, with all electrons in x2c-TZVPPall and diffuse functions. The polarisability is the electronic part alone, from the dipole in small static fields. The check that follows covers only the members that are marked as within it. On 16 measured polarisabilities (of hydrides, halides, three metallocenes and OsO4), ωB97M-V is off by a mean of 0.31 Å³ (3.6%), which passes the limit of 6% that was set beforehand, as do its trends."], "members": [{"member": "ZrF3", "ωB97M-V": 6.65}, {"member": "ZrF2(NMe2)", "ωB97M-V": 12.6}, {"member": "ZrF(NMe2)2", "ωB97M-V": 18.8}, {"member": "Zr(NMe2)3", "ωB97M-V": 24.8}]}]}